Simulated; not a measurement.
{"material": "Ni(001) on N-ended TaN(0001) (tungsten carbide structure)", "family": "metal films on conducting carbides and nitrides", "design": {"metal": "Ni(001)", "substrate": "theta-TaN(0001):N"}, "interface": "Ni(001) on N-ended TaN(0001) (tungsten carbide structure)", "metal_structure": "fcc", "model": "A clean film on a clean face, at 0 K. It is strained to a common cell with at least six of its atoms to a layer, and never to a smaller one or a multiple of that, even where the two lattices match, so it usually meets the face at many different sites. The work of adhesion is the work to part them, or twice the metal's surface energy if that is less. The contact angle follows from it by the Young–Dupré equation.", "method": "r²SCAN+rVV10 with PAW at 450 eV, in the DFT code. The learned potential PET-MAD searched for the face's reconstruction and the film's placing, and DFT relaxed the lowest that it found, with the ceramic's lower half held and the film's outer layers rigid. There is no dipole correction. Each material's crystal and surface energy, and an insulator's band edges, were calculated once beforehand, and aren't among this design's timed runs.", "check_against_measurements": {"summary": "The work of adhesion was compared with published wetting, mostly read at second hand (Samsonov 1980, Xiao 1996, Nicholas 1998, Frage 2002, and others). Nearly all is of liquid drops, whose works were divided by 0.78, the median ratio of the liquids' measured tensions to the calculated surface energies. Only six pairs on these crystals were scored, too few for a verdict. Changes between Ag, Cu, Co and Ni on TiN were 0.89 J/m² off, against 1.68 for predicting none. The one change of substrate was 2.7 J/m² off, against a single doubtful angle for Co on ZrN, so the least change is supported only for a change of metal. On TiN and TiC, Ag, Cu, Co and Sn came out 0.5 to 1.2 J/m² too high. Pairs that reacted in the laboratory or were disputed were left out, though some are allowed here, such as Co on TiC. The angle was not scored, and the height is unchecked. Those six are all on the rock salt structure. Two that were found later, Cu on Mo₂C and Ag on Ti₂SnC, were missed by 0.1 and 0.2 J/m². The second was calculated to wet fully, so its value is just twice silver's surface energy. The other structures are unchecked, as are films of Sb, Bi and compounds.", "properties": {"work of adhesion": {"bar": "missed, with an error in a change of 1.30 J/m² where at most 0.45 was allowed, on 4 independent changes where 8 were needed", "least_change_taken_as_resolved": "1.5 J/m²"}}}, "warnings": ["This face's ending names its highest atoms, or an ionic crystal's highest cation, which needn't make up its whole outer plane.", "The pair was screened for reactions by a potential with no spin, which can miss this metal's."], "work_of_adhesion_J_per_m2": 4.19, "work_to_part_J_per_m2": 4.19, "work_to_part_before_sides_relax_J_per_m2": 4.96, "work_to_part_by_PET_MAD_J_per_m2": 3.33, "given_back_as_sides_relax_J_per_m2": {"film": 0.12, "ceramic": 0.64}, "contact_angle_degrees": 64, "metal_surface_energy_J_per_m2": 2.91, "ceramic_surface_energy_mean_of_both_faces_J_per_m2": 4.51, "first_layer_above_highest_ceramic_atom_angstrom": 1.6, "first_layer_to_nearest_ceramic_atom": {"Ni–Ta": {"least_angstrom": 2.78, "mean_angstrom": 3.03, "film_atoms": 6, "film_atoms_near_the_least": 5, "near_means_within_angstrom": 0.35}, "Ni–N": {"least_angstrom": 1.8, "mean_angstrom": 1.88, "film_atoms": 6, "film_atoms_near_the_least": 6, "near_means_within_angstrom": 0.35}}, "in_the_top_angstrom_of_a_cell_of_the_bare_face": "1 N", "area_angstrom2": 37.2, "film_principal_strains": [0.0352, -0.0039], "angle_as_laid_between_film_shortest_in_plane_bond_and_face_shortest_repeat_degrees": 0.0, "k_mesh": [5, 4, 1], "crystals": ["TaN is indexed in P-6m2, with a = 2.930 Å, c = 2.880 Å, as DFT relaxed it. It started from the Crystallography Open Database's entry 1538016, which PET-MAD relaxed first."], "structure_relaxed_by_PET_MAD": {"cell_angstrom": [[-0.0, -5.075, 0.0], [7.325, -2.537, 0.0], [0.0, 0.0, 24.754]], "elements": ["Ta", "Ta", "Ta", "Ta", "Ta", "N", "N", "N", "N", "N", "Ta", "Ta", "Ta", "Ta", "Ta", "N", "N", "N", "N", "N", "Ta", "Ta", "Ta", "Ta", "Ta", "N", "N", "N", "N", "N", "Ni", "Ni", "Ni", "Ni", "Ni", "Ni", "Ni", "Ni", "Ni", "Ni", "Ni", "Ni", "Ni", "Ni", "Ni", "Ni", "Ni", "Ni", "Ni", "Ni", "Ni", "Ni", "Ni", "Ni"], "positions_angstrom": [[5.864, -5.078, 5.5], [2.934, -5.078, 5.5], [4.399, -2.54, 5.5], [1.469, -2.54, 5.5], [0.004, -0.003, 5.5], [2.929, -3.382, 6.962], [7.324, -5.92, 6.962], [1.464, -0.845, 6.962], [5.859, -3.382, 6.962], [4.394, -5.92, 6.962], [5.86, -5.075, 8.377], [2.93, -5.075, 8.377], [4.395, -2.537, 8.377], [1.465, -2.537, 8.377], [0.0, 0.0, 8.377], [2.928, -3.382, 9.781], [0.001, -3.382, 9.781], [1.465, -0.84, 9.768], [5.857, -3.381, 9.776], [4.397, -5.918, 9.775], [5.868, -5.063, 11.29], [2.936, -5.065, 11.282], [4.384, -2.526, 11.289], [1.464, -2.515, 11.267], [-0.009, -5.065, 11.282], [2.888, -3.373, 12.539], [0.045, -3.373, 12.539], [1.465, -0.83, 12.427], [5.833, -3.373, 12.467], [4.421, -5.91, 12.466], [1.47, -5.797, 14.219], [1.467, -8.324, 13.918], [3.929, -8.312, 14.089], [6.364, -8.32, 14.196], [3.9, -5.786, 14.199], [6.332, -10.848, 14.092], [0.254, -4.49, 15.832], [0.254, -7.082, 15.838], [2.681, -7.083, 15.838], [5.13, -7.055, 15.85], [2.683, -9.565, 15.832], [5.132, -9.59, 15.849], [1.468, -5.784, 17.521], [1.468, -8.322, 17.521], [3.91, -8.322, 17.521], [6.351, -8.322, 17.521], [3.91, -5.784, 17.521], [6.351, -10.859, 17.521], [0.247, -4.516, 19.254], [0.247, -7.053, 19.254], [2.689, -7.053, 19.254], [5.13, -7.053, 19.254], [2.689, -9.59, 19.254], [5.13, -9.59, 19.254]]}, "structure_relaxed_by_DFT": {"cell_angstrom": [[-0.0, -5.075, 0.0], [7.325, -2.537, 0.0], [0.0, 0.0, 24.754]], "elements": ["Ta", "Ta", "Ta", "Ta", "Ta", "N", "N", "N", "N", "N", "Ta", "Ta", "Ta", "Ta", "Ta", "N", "N", "N", "N", "N", "Ta", "Ta", "Ta", "Ta", "Ta", "N", "N", "N", "N", "N", "Ni", "Ni", "Ni", "Ni", "Ni", "Ni", "Ni", "Ni", "Ni", "Ni", "Ni", "Ni", "Ni", "Ni", "Ni", "Ni", "Ni", "Ni", "Ni", "Ni", "Ni", "Ni", "Ni", "Ni"], "positions_angstrom": [[5.864, -5.078, 5.5], [2.934, -5.078, 5.5], [4.399, -2.54, 5.5], [1.469, -2.54, 5.5], [0.004, -0.003, 5.5], [2.929, -3.382, 6.962], [7.324, -5.92, 6.962], [1.464, -0.845, 6.962], [5.859, -3.382, 6.962], [4.394, -5.92, 6.962], [5.86, -5.075, 8.377], [2.93, -5.075, 8.377], [4.395, -2.537, 8.377], [1.465, -2.537, 8.377], [0.0, 0.0, 8.377], [2.93, -3.391, 9.786], [-0.001, -3.391, 9.786], [1.465, -0.848, 9.784], [5.859, -3.388, 9.786], [4.396, -5.925, 9.786], [5.872, -5.083, 11.284], [2.939, -5.083, 11.298], [4.382, -2.545, 11.284], [1.465, -2.535, 11.27], [-0.011, -5.083, 11.299], [2.885, -3.377, 12.519], [0.047, -3.377, 12.519], [1.465, -0.846, 12.434], [5.819, -3.386, 12.462], [4.434, -5.923, 12.46], [1.47, -5.757, 14.229], [1.471, -8.257, 13.977], [3.948, -8.262, 14.073], [6.367, -8.288, 14.185], [3.899, -5.75, 14.186], [6.318, -10.802, 14.078], [0.252, -4.45, 15.841], [0.253, -7.037, 15.851], [2.689, -7.037, 15.85], [5.134, -7.005, 15.853], [2.69, -9.524, 15.84], [5.132, -9.542, 15.852], [1.471, -5.741, 17.554], [1.471, -8.278, 17.554], [3.912, -8.278, 17.554], [6.354, -8.278, 17.554], [3.912, -5.741, 17.554], [6.354, -10.816, 17.554], [0.25, -4.472, 19.288], [0.25, -7.01, 19.288], [2.691, -7.01, 19.288], [5.133, -7.01, 19.288], [2.691, -9.547, 19.288], [5.133, -9.547, 19.288]]}, "run_times": ["search of a film's placings with PET-MAD (54 atoms): 52 s on 16 vCPUs (AMD EPYC).", "r²SCAN+rVV10 relaxation of a slab, 5 runs (24 to 54 atoms): 29 to 353 s each on 16 vCPUs (AMD EPYC, Intel Xeon)."]}